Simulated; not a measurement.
{"formula": "C4H5N2SCl", "space_group": "Cmcm", "property": "orbital make-up of the electronic states", "method": {"name": "r²SCAN+rVV10, with Löwdin's projections of the states", "program": "our DFT code", "known_error": "In our tests on 61 crystals, our DFT code and VASP agreed within 0.05 eV on a centre and 1 point on a share nine times in ten, but another choice of orbitals often changes a share by 10 to 60% of itself, and typically moves a centre by 0.1 eV, or by 0.3 for an early metal's d and 0.7 for a metal's p."}, "notes": ["Our DFT code projects the states on free atoms' orbitals, made orthogonal by Löwdin's method, and our own script averages over energy, so counts and shares are approximate.", "A shell's centre is the mean energy of the middle 80% of its filled states, over all its element's atoms, and its marks are the means around their 10% and 90% points. Its count includes its share of the bonds, so a formally empty shell has one too.", "Energies are from the valence-band top, and states are counted down to −12 eV. A shell may have gaps between its marks, so its centre is a mean and needn't be a level. Weight in a distant band can pull a mark far out, and the centre too.", "The shares of the highest filled and the lowest empty state are means over any states that are degenerate with them. Those within 0.3 eV can differ, since a flatter band nearby can outweigh that state.", "The rest of the states lies in shells that aren't named, such as most elements' outer s, or in no orbital, as between the atoms.", "The remaining notes are on the crystal's structure and ground state.", "In a crystal of molecules, the gap in r²SCAN+rVV10 was typically 35 to 45% narrower than by G₀W₀ in our tests."], "caution": "Some of these results are doubtful; see the notes after them.", "structure": {"cell": {"a": 8.011, "b": 12.893, "c": 6.345}, "sites": [["C", "4c", 0, 0.0625, 0.25], ["C", "4c", 0, 0.2809, 0.25], ["C", "8g", 0.1461, 0.1191, 0.25], ["H", "4c", 0, -0.0216, 0.25], ["H", "8g", 0.2306, 0.5842, 0.25], ["H", "8g", 0.2577, 0.2609, 0.25], ["N", "8g", 0.1429, 0.2224, 0.25], ["S", "4c", 0, 0.4091, 0.25], ["Cl", "4c", 0, 0.7926, 0.25]], "relaxed_in": "r²SCAN+rVV10", "starting_structure": "a measured one from the Crystallography Open Database"}, "values": {"filled_shells": {"C 2p": {"electrons_per_atom": 2.5, "centre_eV": -5.89, "lower_mark_eV": -9.8, "upper_mark_eV": -2.5}, "H 1s": {"electrons_per_atom": 0.6, "centre_eV": -6.89, "lower_mark_eV": -10.0, "upper_mark_eV": -4.5}, "N 2p": {"electrons_per_atom": 3.3, "centre_eV": -6.78, "lower_mark_eV": -10.6, "upper_mark_eV": -2.5}, "S 3p": {"electrons_per_atom": 4.3, "centre_eV": -1.16, "lower_mark_eV": -4.6, "upper_mark_eV": -0.1}, "Cl 3p": {"electrons_per_atom": 5.7, "centre_eV": -1.09, "lower_mark_eV": -1.7, "upper_mark_eV": -0.8}}, "shares_within_0.3_eV_of_the_valence_band_top_percent": {"S 3p": 78, "C 2p": 8, "N 2p": 8, "Cl 3p": 4, "the rest": 2}, "shares_within_0.3_eV_of_the_conduction_band_bottom_percent": {"C 2p": 68, "N 2p": 28, "the rest": 4}, "shares_of_the_highest_filled_state_percent": {"S 3p": 57, "C 2p": 22, "N 2p": 18, "Cl 3p": 2, "the rest": 1}, "shares_of_the_lowest_empty_state_percent": {"C 2p": 67, "N 2p": 29, "the rest": 4}}, "ground_state": {"method": "r²SCAN+rVV10", "program": "our DFT code", "energy_above_hull_meV_per_atom": 220, "magnetic_order": "none"}, "notes_on_the_results": {"notes": ["What a shell has below the lowest energy that is counted, as in the 2s bands of N, O and F, is left out, so its count can be short. That limit may run through a band here, so the marks and centres of H 1s and N 2p may depend on it."]}, "run_times": {"this_property": ["Our DFT code, r²SCAN+rVV10 single point with density of states (26 atoms, 4×4×4 k-mesh, 576-point k-mesh for the density of states): 23 s on 16 vCPUs (AMD EPYC)."]}}